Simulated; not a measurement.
{"formula": "C7H15ClN2O", "space_group": "P2_1", "property": "electric field gradients and quadrupole couplings", "method": {"name": "r²SCAN+rVV10", "program": "dft", "known_error": "In our tests on 74 crystals, 83 quadrupole couplings of various elements lay typically 10% from the measured ones, and within 25% four times in five, though small ones can be far off."}, "notes": ["The gradients are for atoms at rest. Vzz is the tensor's principal value of largest size. A coupling is the size of eQVzz/h, for the isotope's tabulated quadrupole moment Q (Stone, IAEA, INDC(NDS)-0833, 2021). A site's number counts its element's sites in the structure's order.", "Our tests had no ²H, and no ¹⁴N in a molecule. Where water or a CH₃, NH₃ or NH₄ group turns, a measured coupling is an average, and can be far smaller.", "The remaining notes are on the crystal's structure and ground state.", "In a crystal of molecules, the gap in r²SCAN+rVV10 was typically 35 to 45% narrower than by G₀W₀ in our tests."], "caution": "Some of these results are doubtful; see the notes after them.", "structure": {"cell": {"a": 7.146, "b": 8.771, "c": 7.758, "beta": 106.22}, "sites": [["C", "2a", 0.0711, -0.0025, 0.2549], ["C", "2a", 0.0769, 0.8441, 0.1872], ["C", "2a", 0.1002, 0, 0.4601], ["C", "2a", 0.2664, 0.9268, 0.8614], ["C", "2a", 0.3037, 0.9436, 0.5535], ["C", "2a", 0.3966, 0.16, 0.7659], ["C", "2a", 0.4117, 0.4281, 0.1895], ["H", "2a", 0.0716, 0.5466, 0.8109], ["H", "2a", 0.0812, 0.1198, 0.4926], ["H", "2a", 0.1669, 0.4497, 0.5521], ["H", "2a", 0.1225, 0.9782, 0.821], ["H", "2a", 0.1828, 0.0663, 0.2196], ["H", "2a", 0.2566, 0.804, 0.8407], ["H", "2a", 0.2506, 0.2077, 0.7314], ["H", "2a", 0.3058, 0.8189, 0.5532], ["H", "2a", 0.3423, 0.9543, 1.0003], ["H", "2a", 0.3246, 0.4794, 0.2691], ["H", "2a", 0.3537, 0.4593, 0.0487], ["H", "2a", 0.4065, 0.9865, 0.484], ["H", "2a", 0.4202, 0.3048, 0.2062], ["H", "2a", 0.4725, 0.1855, 0.9052], ["H", "2a", 0.4781, 0.2047, 0.6778], ["O", "2a", 0.0379, 0.4063, 0.4918], ["N", "2a", 0.0796, 0.7211, 0.1346], ["N", "2a", 0.3852, 0.9904, 0.747], ["Cl", "2a", 0.4072, 0.5522, 0.7221]], "relaxed_in": "r²SCAN+rVV10", "starting_structure": "a measured one from the Crystallography Open Database"}, "values": {"sites": {"C1": {"Vzz_1e21_V_per_m2": 2.14, "asymmetry": 0.42}, "C2": {"Vzz_1e21_V_per_m2": -3.98, "asymmetry": 0.03}, "C3": {"Vzz_1e21_V_per_m2": 2.83, "asymmetry": 0.66}, "C4": {"Vzz_1e21_V_per_m2": 4.35, "asymmetry": 0.04}, "C5": {"Vzz_1e21_V_per_m2": 4.06, "asymmetry": 0.32}, "C6": {"Vzz_1e21_V_per_m2": 4.01, "asymmetry": 0.06}, "C7": {"Vzz_1e21_V_per_m2": 4.27, "asymmetry": 0.09}, "H1": {"Vzz_1e21_V_per_m2": 2.64, "asymmetry": 0.06, "isotope": "2H", "quadrupole_coupling_size_MHz": 0.183, "highest_NQR_line_MHz": 0.14}, "H2": {"Vzz_1e21_V_per_m2": 2.49, "asymmetry": 0.03, "isotope": "2H", "quadrupole_coupling_size_MHz": 0.172, "highest_NQR_line_MHz": 0.13}, "H3": {"Vzz_1e21_V_per_m2": 3.25, "asymmetry": 0.17, "isotope": "2H", "quadrupole_coupling_size_MHz": 0.225, "highest_NQR_line_MHz": 0.178}, "H4": {"Vzz_1e21_V_per_m2": 2.72, "asymmetry": 0.11, "isotope": "2H", "quadrupole_coupling_size_MHz": 0.188, "highest_NQR_line_MHz": 0.146}, "H5": {"Vzz_1e21_V_per_m2": 2.65, "asymmetry": 0.05, "isotope": "2H", "quadrupole_coupling_size_MHz": 0.183, "highest_NQR_line_MHz": 0.14}, "H6": {"Vzz_1e21_V_per_m2": 2.68, "asymmetry": 0.08, "isotope": "2H", "quadrupole_coupling_size_MHz": 0.185, "highest_NQR_line_MHz": 0.143}, "H7": {"Vzz_1e21_V_per_m2": 2.75, "asymmetry": 0.08, "isotope": "2H", "quadrupole_coupling_size_MHz": 0.19, "highest_NQR_line_MHz": 0.146}, "H8": {"Vzz_1e21_V_per_m2": 2.53, "asymmetry": 0.09, "isotope": "2H", "quadrupole_coupling_size_MHz": 0.175, "highest_NQR_line_MHz": 0.135}, "H9": {"Vzz_1e21_V_per_m2": 2.59, "asymmetry": 0.09, "isotope": "2H", "quadrupole_coupling_size_MHz": 0.179, "highest_NQR_line_MHz": 0.138}, "H10": {"Vzz_1e21_V_per_m2": 2.72, "asymmetry": 0.1, "isotope": "2H", "quadrupole_coupling_size_MHz": 0.188, "highest_NQR_line_MHz": 0.145}, "H11": {"Vzz_1e21_V_per_m2": 2.67, "asymmetry": 0.09, "isotope": "2H", "quadrupole_coupling_size_MHz": 0.185, "highest_NQR_line_MHz": 0.143}, "H12": {"Vzz_1e21_V_per_m2": 2.45, "asymmetry": 0.1, "isotope": "2H", "quadrupole_coupling_size_MHz": 0.169, "highest_NQR_line_MHz": 0.131}, "H13": {"Vzz_1e21_V_per_m2": 2.61, "asymmetry": 0.08, "isotope": "2H", "quadrupole_coupling_size_MHz": 0.18, "highest_NQR_line_MHz": 0.139}, "H14": {"Vzz_1e21_V_per_m2": 2.73, "asymmetry": 0.08, "isotope": "2H", "quadrupole_coupling_size_MHz": 0.188, "highest_NQR_line_MHz": 0.145}, "H15": {"Vzz_1e21_V_per_m2": 2.76, "asymmetry": 0.08, "isotope": "2H", "quadrupole_coupling_size_MHz": 0.191, "highest_NQR_line_MHz": 0.147}, "O": {"Vzz_1e21_V_per_m2": -16.3, "asymmetry": 0.97, "isotope": "17O", "quadrupole_coupling_size_MHz": 10.1, "highest_NQR_line_MHz": 2.68}, "N1": {"Vzz_1e21_V_per_m2": -8.01, "asymmetry": 0.05, "isotope": "14N", "quadrupole_coupling_size_MHz": 3.96, "highest_NQR_line_MHz": 3.02}, "N2": {"Vzz_1e21_V_per_m2": 0.24, "asymmetry": 0.94, "isotope": "14N", "quadrupole_coupling_size_MHz": 0.119, "highest_NQR_line_MHz": 0.117}, "Cl": {"Vzz_1e21_V_per_m2": 2.18, "asymmetry": 0.44, "Vzz_axis": "towards a neighbouring H", "isotope": "35Cl", "quadrupole_coupling_size_MHz": 4.32, "highest_NQR_line_MHz": 2.23}}}, "ground_state": {"method": "r²SCAN+rVV10", "program": "dft", "energy_above_hull_meV_per_atom": 179, "magnetic_order": "none"}, "notes_on_the_results": {"notes": ["By Löwdin's projections, Cl's p orbital along the axis of Vzz holds 1.86 electrons, and the two across it 1.92 each on average. These counts move charge from anions to cations, so they compare only between sites with like neighbours, and to about 0.03 electron. In our tests an imbalance of under 0.2 electron followed the gradient poorly.", "Where the asymmetry is near 1, Vzz's sign and axis say little."]}, "run_times": {"this_property": ["r²SCAN+rVV10 single point with electric field gradients (52 atoms, 90 k-points): 20 s on 16 vCPUs (AMD EPYC).", "r²SCAN+rVV10 single point (52 atoms, 90 k-points): 35 s on 16 vCPUs (AMD EPYC).", "Together these used 15 vCPU-minutes."]}}